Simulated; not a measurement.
{"formula": "Ca2SnGe", "space_group": "P2_1/m", "property": "Mössbauer parameters", "of": {"nucleus": "119Sn"}, "method": {"name": "r²SCAN", "program": "dft", "known_error": "In our tests its isomer shifts missed 27 measured ones by 0.12 mm/s on average, and its splittings were typically a quarter off, and too large for tin(II)."}, "notes": ["The parameters are for atoms at rest. Velocities are for the γ ray of 23.87 keV. The splitting has the sign of eQVzz, for the excited level's tabulated quadrupole moment Q of −132 mb (Stone, IAEA, INDC(NDS)-0833, 2021).", "The isomer shift is against CaSnO₃ or SnO₂, from the density at the nucleus by a straight line that is fitted to the measured shifts of 27 sites. How well it ranks similar crystals hasn't been tested.", "Spin–orbit coupling is left out, which can move the gradients at and beside Sn. In our tests it moved some heavy elements' by next to nothing, and Bi's in Bi₂Se₃ by over half."], "structure": {"cell": {"a": 6.09, "b": 4.169, "c": 8.99, "beta": 105.56}, "sites": [["Ca", "2e", 0.1911, 0.25, 0.4238], ["Ca", "2e", 0.7157, 0.25, 0.939], ["Sn", "2e", 0.6303, 0.25, 0.2899], ["Ge", "2e", 0.1293, 0.25, 0.7927]], "relaxed_in": "r²SCAN", "starting_structure": "a calculated one from the Alexandria database"}, "values": {"sites": {"Sn": {"isomer_shift_mm_per_s": 1.94, "quadrupole_splitting_mm_per_s": 1.74, "Vzz_1e21_V_per_m2": -19.8, "asymmetry": 0.61, "Vzz_axis": "at 89° to its shortest bond (to Ge)"}}}, "ground_state": {"method": "r²SCAN", "program": "dft", "energy_above_hull_meV_per_atom": 17, "magnetic_order": "none"}, "notes_on_the_results": {"notes": ["By Löwdin's projections, Sn's valence shell holds 1.40 s and 3.11 p electrons, of which the p orbital along the axis of Vzz holds 1.28 electrons, and the two across it 0.92 each on average. These counts move charge from anions to cations, so they compare only between sites with like neighbours, and to about 0.03 electron. In our tests such counts followed large changes of a gradient, but not always those of about 10%. In a few test crystals an s electron was worth about +3.6 mm/s of shift, and a p electron −0.4."]}, "run_times": {"this_property": ["r²SCAN single point with electric field gradients, 2 runs (8 atoms): 15 s (864 k-points) and 29 s (1,820 k-points) on 16 vCPUs (AMD EPYC).", "r²SCAN single point (8 atoms, 384 k-points): 13 s on 16 vCPUs (AMD EPYC).", "Together these used 15 vCPU-minutes."]}}